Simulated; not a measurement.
{"formula": "GdYZn2As2O2", "space_group": "P4mm", "property": "magnetic ground state among collinear orders", "method": {"name": "r²SCAN", "program": "dft", "known_error": "On compounds whose moments are Gd's in our tests, it told rightly whether a magnet has a net moment or is an antiferromagnet in 74 of 88, and gave a net moment to 14 of the 68 antiferromagnets. Its competing phases and elements may have used any of our builds. Put on one zero, their energies agreed within 0.13 meV per atom in nine of ten, but about one magnetic run in fifty ended in another state."}, "notes": ["The moments are spins alone, and a site's is that within a sphere whose radius is about 0.4 of its atom's shortest bond.", "The gap in r²SCAN is typically 20 to 30% too narrow, by our tests."], "caution": "Some of these results are doubtful; see the notes after them.", "values": {"magnetic_order": "antiferromagnetic", "kind_of_order_is_decided_in_this_method": true, "net_moment_μB_per_formula_unit": 0.0, "site_moments_μB": {"Gd": [6.85, -6.85]}, "list_of_orders": [{"order": "the ground state's order (spins opposed in all of the Gd–Gd pairs at 3.95 Å and none at 8.90 Å)", "energy_meV_per_magnetic_atom": -2.2}, {"order": "spins opposed in all of the Gd–Gd pairs at 3.95 Å and all at 8.90 Å", "energy_meV_per_magnetic_atom": -2.2}, {"order": "spins opposed in half of the Gd–Gd pairs at 3.95 Å and all at 8.90 Å", "energy_meV_per_magnetic_atom": -1.1}, {"order": "spins opposed in half of the Gd–Gd pairs at 3.95 Å and none at 8.90 Å", "energy_meV_per_magnetic_atom": -1.0}, {"order": "parallel spins", "energy_meV_per_magnetic_atom": 0}]}, "structure": {"cell": {"a": 3.953, "c": 8.9}, "sites": [["Gd", "1a", 0, 0, 0], ["Y", "1b", 0.5, 0.5, 0.2479], ["Zn", "2c", 0.5, 0, 0.6257], ["As", "1a", 0, 0, 0.4467], ["As", "1b", 0.5, 0.5, 0.8051], ["O", "2c", 0.5, 0, 0.128]], "relaxed_in": "r²SCAN", "starting_structure": "a calculated one from the Open Quantum Materials Database"}, "ground_state": {"method": "r²SCAN", "program": "dft", "energy_above_hull_meV_per_atom": 1}, "notes_on_the_results": {"notes": ["By their coarse meshes of k-points, the list's energies can be several meV off.", "Spins are opposed in all of the Gd–Gd pairs at 3.95 Å and in none at 5.59 Å. The spins form alternating (110) layers, 2.8 Å apart.", "This is the lowest state found from six collinear starts. The list's distances and energies, per Gd, are from rougher runs with fewer k-points, on the structure relaxed from parallel spins. With the full k-points, and relaxed only where that promised a gain, this state lies 2.2 meV per Gd below parallel spins. Relaxing this order promised next to no gain, so its structure is the one to which the parallel start relaxed. The list leaves out further states, from 0.0 up."]}}